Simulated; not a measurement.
{"formula": "Mg2VRh5B2", "space_group": "P4/mbm", "property": "magnetic ground state among collinear orders", "method": {"name": "r²SCAN", "program": "dft", "known_error": "On metals of V to Ni other than oxides and halides in our tests, it told rightly whether a magnet has a net moment or is an antiferromagnet in 82 of 96, made strong magnets' net moments 14% too large on average, and gave moments to 13 of 22 that have no magnetic order. Its competing phases and elements may have used one too. Put on one zero, their energies agreed within 0.13 meV per atom in nine of ten, but about one magnetic run in fifty ended in another state."}, "notes": ["The moments are spins alone, and a site's is that within a sphere whose radius is about 0.4 of its atom's shortest bond.", "r²SCAN can give a metal moments that are too large, or that the real one lacks, and can choose the wrong order."], "caution": "Some of these results are doubtful; see the notes after them.", "structure": {"cell": {"a": 9.364, "c": 2.897}, "sites": [["Mg", "4g", 0.1765, 0.6765, 0], ["V", "2a", 0, 0, 0], ["Rh", "2c", 0, 0.5, 0.5], ["Rh", "8j", 0.071, 0.2149, 0.5], ["B", "4g", 0.3761, 0.8761, 0]], "relaxed_in": "r²SCAN", "starting_structure": "a calculated one from the Materials Cloud three-dimensional crystals database, as copied in the data set Massive Atomic Diversity"}, "values": {"magnetic_order": "antiferromagnetic", "kind_of_order_is_decided_in_this_method": false, "net_moment_μB_per_formula_unit": 0.0, "site_moments_μB": {"V": [0.66, -0.66]}, "list_of_orders": [{"order": "the ground state's order (spins opposed in none of the V–V pairs at 2.90 Å and half at 6.62 Å)", "energy_meV_per_magnetic_atom": -1.9}, {"order": "spins opposed in none of the V–V pairs at 2.90 Å and all at 6.62 Å", "energy_meV_per_magnetic_atom": -1.3}, {"order": "parallel spins", "energy_meV_per_magnetic_atom": 0}, {"order": "spins opposed in half of the V–V pairs at 2.90 Å and all at 6.62 Å", "energy_meV_per_magnetic_atom": 41}]}, "ground_state": {"method": "r²SCAN", "program": "dft", "energy_above_hull_meV_per_atom": 4}, "notes_on_the_results": {"notes": ["By their coarse meshes of k-points, the list's energies can be several meV off.", "The magnetic order is undecided, since the lowest states are too close to rank with confidence. One of them has a net moment of 0.6 μB per formula unit, and the values are for another. Spins are parallel out to 5.79 Å, and opposed in half of the V–V pairs at 6.62 Å and in half at 7.23 Å. The spins form alternating (110) layers, 6.6 Å apart.", "This is the lowest state found from eight collinear starts. The list's distances and energies, per V, are from rougher runs with fewer k-points, on the structure relaxed from parallel spins. With the full k-points, and relaxed only where that promised a gain, this state lies 1.8 meV per V below parallel spins. Relaxing this order promised next to no gain, so its structure is the one to which the parallel start relaxed. The list leaves out the state without moments, which lies at +43."]}}